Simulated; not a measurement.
{"formula": "K2CaCl6", "space_group": "C2/m", "property": "spin–orbit splittings at the band edges", "method": {"name": "r²SCAN with spin–orbit coupling", "program": "dft", "known_error": "In our tests on 11 semiconductors with no atom heavier than tellurium, r²SCAN's split-off energies were typically 5% under the measured ones (in Carrier and Wei, arXiv:cond-mat/0403409), while its gaps are usually too narrow, and its spin splittings have had only one test against measurement (Sakano et al., arXiv:1205.3005)."}, "notes": ["The bands, and so the gap, were made self-consistent with spin–orbit coupling, with no atom moved.", "The crystal has an inversion, which with time reversal keeps every level twofold, so no band's spins are split.", "Coordinates of k are in the reciprocal axes of the conventional cell.", "The remaining notes are on the crystal's structure and ground state.", "The gap of a halide in r²SCAN+rVV10 is typically 25 to 35% too narrow, by our tests."], "structure": {"cell": {"a": 14.447, "b": 4.283, "c": 9.209, "beta": 115.95}, "sites": [["K", "4i", 0.2075, 0, 0.6845], ["Ca", "2a", 0, 0, 0], ["Cl", "4i", 0.1437, 0, 0.3088], ["Cl", "4i", 0.3863, 0, 0.0415], ["Cl", "4i", 0.4677, 0, 0.3734]], "relaxed_in": "r²SCAN+rVV10", "starting_structure": "a calculated one from the Alexandria database"}, "values": {"r²SCAN_gap_without_the_coupling_eV": 3.04, "r²SCAN_gap_with_the_coupling_eV": 3.03, "valence_top_at": "zone-boundary point k = (0, 0, 0.5)", "conduction_bottom_at": "near k = (0.43, 0, −0.34)", "valence_spin_splitting_meV": 0, "valence_spin_splitting_coefficient_α_eV_Å": 0, "conduction_spin_splitting_meV": 0, "conduction_spin_splitting_coefficient_α_eV_Å": 0}, "ground_state": {"method": "r²SCAN+rVV10", "program": "dft", "energy_above_hull_meV_per_atom": 61, "magnetic_order": "none"}, "notes_on_the_results": {"notes": ["Without the coupling, neither edge is a threefold level that lies clear of the other bands, so no split-off energy is given."]}, "run_times": {"this_property": ["r²SCAN single point, 2 runs (9 atoms): 7 s (48 k-points) and 16 s (189 k-points) on 4 vCPUs (Intel Xeon).", "r²SCAN single point with band energies, 2 runs (9 atoms, 48 k-points): 9 s (bands at 28 k-points) and 20 s (bands at 86 k-points) on 4 vCPUs (Intel Xeon).", "r²SCAN+SOC single point with band energies (9 atoms, 48 k-points, with a search for the band edges over many further k-points): 10 s on 16 vCPUs (Intel Xeon).", "Together these used 6.1 vCPU-minutes."]}}